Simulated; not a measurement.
{"formula": "GdIr2", "space_group": "Fd-3m", "property": "optical response and colour of a metal", "method": {"name": "r²SCAN", "program": "dft", "known_error": "In our tests on 21 metals, its reflectance near 633 nm missed the measured one by 4 percentage points in the median, but by 19 to 28 in copper, TiN and AuAl₂, and in an earlier test by 38 in VN."}, "notes": ["The spectrum is that of independent particles, without local fields or spin–orbit coupling. The free electrons' damping isn't calculated, but taken as 0.1 eV. The transitions between bands are smeared by 0.1 eV, and their lifetimes, which would smooth peaks and dips, are left out.", "A reflectance is a flat surface's at normal incidence, and the colour is that of its mirror reflection in daylight. They and ε are means over polarisations. The film is free-standing and has that mean ε, and the sunlight is AM1.5G. The sphere is far smaller than the wavelength, and a value for a range is a mean over photon energy.", "These are the figures of the magnetic order that is given, and can change much with that order. The plasma energy and colour can be far off if the moments are false. r²SCAN misplaces the f levels of Gd, so the transitions from or to them are unreliable.", "The lowest plasmon is taken as the first energy at which ε₁ rises through zero with an ε₂ under 2, or under 5 if that zero is sharp. The strongest peak of energy loss can lie far higher. Over 8 eV ε₁ often grazes zero, so the plasmon can be many eV wide, and another zero could have counted. Its energy hasn't been tested against measurement.", "The remaining notes are on the crystal's structure and ground state.", "r²SCAN can choose the wrong magnetic order in a metal."], "caution": "The crystal's structure or ground state is in some doubt; see the notes after the results.", "structure": {"origin_choice": 2, "cell": {"a": 7.565}, "sites": [["Gd", "8a", 0.125, 0.125, 0.125], ["Ir", "16d", 0.5, 0.5, 0.5]], "relaxed_in": "r²SCAN", "starting_structure": "a measured one from the Crystallography Open Database"}, "values": {"unscreened_plasma_energy_of_free_electrons_eV": 2.78, "lowest_plasmon_eV": 14.55, "interband_onset_eV": null, "reflectance_percent": {"450 nm": 66, "550 nm": 66, "633 nm": 67, "650 nm": 68}, "permittivity_at_633_nm": {"ε1": -8.8, "ε2": 36}, "interband_ε2": {"0.5 eV": 80, "0.75 eV": 72, "1 eV": 60, "1.25 eV": 53, "1.5 eV": 41, "2 eV": 35, "3 eV": 13, "5 eV": 7.3}, "plasmonic_quality_−ε1/ε2_at_633_nm": 0.24, "colour_CIELAB": {"L*": 85, "a*": 0, "b*": 1, "C*": 1}, "sunlight_absorbed_by_an_opaque_piece_percent": 34, "daylight_through_a_10_nm_film_percent": 13, "absorption_of_a_small_sphere_in_water_um2_per_um3": {"400 to 700 nm": 11, "700 to 1350 nm": 2.9}, "mean_interband_ε2_from_800_to_2500_nm": 60}, "ground_state": {"method": "r²SCAN", "program": "dft", "energy_above_hull_meV_per_atom": 0, "magnetic_order": "ferromagnetic"}, "notes_on_the_results": {"notes": ["The mean ε₁ first rises through zero at 0.34 eV, but with an ε₂ of 118 that is too damped to count as a plasmon. The lowest zero that is sharp, or has little loss, is the plasmon at 14.55 eV.", "The mean ε₂ of the transitions between bands is already over 1 at 0.3 eV, the lowest energy that is looked at, so no onset is given. A clear window, in which it stays under 1 just above the plasmon, is looked for only where the plasmon lies under 5 eV.", "The absorption of a small sphere of it in water has no strong, clear peak between 0.5 and 5 eV, but rises to 70 μm² per μm³ by 5 eV. The sphere's plasmon needs ε₁ near −3.5 and a small ε₂.", "The remaining notes are on the crystal's structure and ground state.", "Spin–orbit coupling takes the ground state's density of states at the Fermi level from 0.45 to 0.67 per eV per atom. So large a change may come from a sharp peak, and is then unreliable."]}, "run_times": {"this_property": ["r²SCAN single point with independent-particle optics (6 atoms, 1,024 k-points, 77 empty bands, spin-polarised): 35 min on 4 vCPUs (Intel Xeon)."]}}